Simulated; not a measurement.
{"material": "GaN with B on 8.33% of the cation sites, as a (0001) film at -2% biaxial strain", "wanted": "its permittivity, stiffness and piezoelectric constants", "series": ["GaN with 4 X on cation sites, in a cell of 48 formula units, as a film at -2% strain: the element X changes", "Wurtzites with 4 B on cation sites, in a cell of 48 formula units, as a film at -2% strain: the host changes", "GaN with n B on cation sites, in a cell of 48 formula units, as a film at -2% strain: the number n changes", "GaN with 4 B on cation sites, in a cell of 48 formula units, as a film: the strain changes"], "method": "Plane-wave PAW DFT in our DFT code, at 0 K, in a neutral periodic cell of 48 formula units, Ga44B4N48, with a smooth cutoff centred at 570 eV (510 in HSE06). Structures were searched with the learned potential PET-MAD, and relaxed on the forces of r²SCAN+rVV10. The cations are in one fixed quasi-random arrangement. The film is a bulk cell with no surfaces, whose plane is held at this strain from the same composition's stress-free wurtzite phase (positive is tensile). Its height is free. Values in r²SCAN, PBEsol and LDA are each relaxed again in that functional, on its own lattice. Gaps are between the last filled and the first empty level on four k-points that include Γ, after a search for lower electronic states, and HSE06's are on the r²SCAN+rVV10 structures. Optical permittivities and Born charges are by perturbation theory, on k-points that our DFT code refines. The ions' harmonic response, the stiffness and the Berry phases are by finite differences on a shifted 2×2×2 k-mesh.", "definitions": "Permittivities are relative and at fixed strain, stiffnesses are at fixed field, and piezoelectric constants are the proper ones. All are those of one domain, with no part from moving walls, hopping defects or a change of phase. Axis 3 is c, from a cation to the anion that it bonds along c, and the tensors are averaged about it. d33f = e33/C33 and e31f = e31 − e33·C13/C33 are a clamped film's, kt² = e33²/(e33² + ε₀·ε33·C33), and the sound speed is the longitudinal one at open circuit. Stiffnesses are the slopes of the stress in the strained state, and C13 is that of σ3. The effective polar frequency is that at which one vibration with all the Born charges' strength would give the ions' part of the permittivity. The shifts are means along axis 3, for a field or a strain along it, and linearity is tested only there. Coordinations are Hoppe's effective ones.", "known_errors": ["Mean errors of r²SCAN+rVV10 against measurements at room temperature, with marks that were set beforehand: undoped wurtzites' stiffness, 5% on 15 values (mark 10%); undoped wurtzites' piezoelectric constants, 17% on 6 values (mark 20%); undoped wurtzites' static permittivity, 8% on 5 values (mark 15%); d33 in wurtzite alloys other than AlScN, 57% on 4 values (mark 30%), which misses; their gain in d33, 37% on 6 changes with doping (mark 50%); wurtzites' optical permittivity, 12% on 11 values (mark 10%) and 37% on 5 changes with doping (mark 50%), which misses.", "For GaN alone, the sizes were off by these amounts: static permittivity +0 to +1% (2 values); stiffness −2 to +5% (5 values); optical permittivity +1% (1 value).", "Most alloys' measured values are films' or resonators', and laboratories differ by up to about half, so that error may not all be the method's. Strained films, GaN's piezoelectric constants and hosts other than AlN, GaN and ZnO weren't checked against measurements.", "Against denser k-meshes, in three alloys, the semilocal permittivities, stiffnesses and e33 moved by 0.2% at most, and the shears' e by under 2%.", "In 8 polar cells VASP, along our DFT code's patterns of shifts, differed on average by 12.6% in the ions' part of ε33, 1.2% in e33 and 0.3% in C33.", "In 12 nitride alloys, the standard deviation between two or three quasi-random arrangements was 0 to 8% in e33, 1 to 12% in d33f and 0 to 5% in ε33."], "phases": {"wurtzite": {"static_permittivity_33": {"r²SCAN+rVV10": 10.87, "r²SCAN": 11.04, "PBEsol": 11.3, "LDA": 10.78}, "static_permittivity_11": {"r²SCAN+rVV10": 9.18, "r²SCAN": 9.22, "PBEsol": 9.66, "LDA": 9.3}, "optical_permittivity_33": {"r²SCAN+rVV10": 5.59, "r²SCAN": 5.58, "PBEsol": 6.04, "LDA": 5.86}, "optical_permittivity_11": {"r²SCAN+rVV10": 5.23, "r²SCAN": 5.22, "PBEsol": 5.65, "LDA": 5.48}, "e33_C_per_m2": {"r²SCAN+rVV10": 0.25, "r²SCAN": 0.14, "PBEsol": 0.33, "LDA": 0.42}, "e31_C_per_m2": {"r²SCAN+rVV10": -0.6, "r²SCAN": -0.57, "PBEsol": -0.6, "LDA": -0.64}, "e15_C_per_m2": {"r²SCAN+rVV10": -0.39, "r²SCAN": -0.36, "PBEsol": -0.38, "LDA": -0.41}, "d33f_pm_per_V": {"r²SCAN+rVV10": 0.55, "r²SCAN": 0.31, "PBEsol": 0.75, "LDA": 0.89}, "e31f_C_per_m2": {"r²SCAN+rVV10": -0.66, "r²SCAN": -0.6, "PBEsol": -0.68, "LDA": -0.74}, "thickness_coupling_kt2_percent": {"r²SCAN+rVV10": 0.1, "r²SCAN": 0.0, "PBEsol": 0.2, "LDA": 0.4}, "C33_GPa": {"r²SCAN+rVV10": 451, "r²SCAN": 441, "PBEsol": 434, "LDA": 466}, "C11_GPa": {"r²SCAN+rVV10": 424, "r²SCAN": 421, "PBEsol": 401, "LDA": 426}, "C12_GPa": {"r²SCAN+rVV10": 173, "r²SCAN": 169, "PBEsol": 164, "LDA": 176}, "C13_GPa": {"r²SCAN+rVV10": 111, "r²SCAN": 108, "PBEsol": 106, "LDA": 115}, "C44_GPa": {"r²SCAN+rVV10": 101, "r²SCAN": 101, "PBEsol": 95, "LDA": 100}, "sound_speed_along_c_km_per_s": {"r²SCAN+rVV10": 8.49, "r²SCAN": 8.42, "PBEsol": 8.35, "LDA": 8.55}, "gap_eV": {"r²SCAN+rVV10": 2.64, "r²SCAN": 2.64, "PBEsol": 2.16, "LDA": 2.39, "HSE06": 3.57}, "lattice_constants_A": {"r²SCAN+rVV10": [3.063, 5.144], "r²SCAN": [3.069, 5.154], "PBEsol": [3.067, 5.153], "LDA": [3.039, 5.109]}, "what_explains_them_in_r²SCAN+rVV10": {"c_over_a": 1.68, "mean_u": 0.3723, "least_and_most_buckling_of_a_column_A": [0.59, 0.79], "volume_per_cation_site_A3": 20.89, "density_g_per_cm3": 6.265, "by_element": {"Ga": {"coordination": 4.0, "bond_A": 1.919, "bader_charge_e": 1.67, "born_charge_11_33_e": [2.6, 2.75], "shift_against_N_pm_per_MV_per_cm": 0.22, "shift_against_N_pm_per_percent_of_strain": 0.71}, "B": {"coordination": 3.9, "bond_A": 1.627, "bader_charge_e": 2.22, "born_charge_11_33_e": [2.34, 2.49], "shift_against_N_pm_per_MV_per_cm": 0.28, "shift_against_N_pm_per_percent_of_strain": -1.09}, "N": {"coordination": 3.7, "bond_A": 1.869, "bader_charge_e": -1.72, "born_charge_11_33_e": [-2.57, -2.73]}}, "mean_stress_in_the_plane_GPa": -10.2, "effective_polar_frequency_11_33_per_cm": [602, 552], "ions'_part_of_the_permittivity_33": {"linear": 5.28, "between fields of ±1 MV/cm": 5.28}, "with_the_ions_clamped": {"e33_C_per_m2": -0.94, "C33_GPa": 524}, "ions'_part_of_e33_C_per_m2": {"linear": 1.19, "between strains of ±0.5%": 1.18}}}}, "changes": {"from": "GaN with B on 8.33% of the cation sites, as a (0001) film at 0% biaxial strain", "the wurtzite phase's static permittivity along c": {"r²SCAN+rVV10": -0.05, "r²SCAN": 0.0, "PBEsol": -0.14, "LDA": -0.15, "methods_agree_on_the_sign": "too close to tell"}, "the wurtzite phase's e33, in C/m²": {"r²SCAN+rVV10": -0.35, "r²SCAN": -0.37, "PBEsol": -0.29, "LDA": -0.27, "methods_agree_on_the_sign": "yes"}, "the wurtzite phase's d33 with its plane clamped, in pm/V": {"r²SCAN+rVV10": -0.88, "r²SCAN": -0.94, "PBEsol": -0.8, "LDA": -0.72, "methods_agree_on_the_sign": "yes"}, "the wurtzite phase's thickness coupling kt², in %": {"r²SCAN+rVV10": -0.8, "r²SCAN": -0.7, "PBEsol": -0.7, "LDA": -0.7, "methods_agree_on_the_sign": "yes"}, "the wurtzite phase's C33, in GPa": {"r²SCAN+rVV10": 34, "r²SCAN": 31, "PBEsol": 37, "LDA": 40, "methods_agree_on_the_sign": "yes"}}, "r²SCAN+rVV10_structure_of_the_wurtzite_phase": {"cell_A": [[9.188, 0.0, 0.0], [0.0, 10.609, 0.0], [0.0, 0.0, 10.289]], "fractional_positions": {"Ga": "0.0008 0.9974 0.0013; 0.1686 0.2500 0.0011; 0.9982 0.1666 0.2504; 0.1731 0.4172 0.2560; 0.0068 0.0002 0.5015; 0.1746 0.2474 0.5007; 0.9996 0.1655 0.7525; 0.1754 0.4168 0.7436; 0.0015 0.4994 0.0013; 0.1696 0.7506 0.0007; 0.9958 0.6673 0.2508; 0.1721 0.9181 0.2579; 0.0088 0.5022 0.5018; 0.1763 0.7478 0.5021; 0.9989 0.6679 0.7524; 0.1731 0.9174 0.7436; 0.3344 0.0000 0.9992; 0.4981 0.2568 0.9924; 0.3383 0.1630 0.2550; 0.4988 0.4246 0.2536; 0.4926 0.2537 0.5052; 0.3367 0.1689 0.7440; 0.3361 0.4982 0.9909; 0.5016 0.7489 0.0060; 0.3388 0.6601 0.2554; 0.5003 0.9127 0.2568; 0.4963 0.7468 0.4938; 0.3397 0.6571 0.7443; 0.4962 0.9166 0.7435; 0.6640 0.0004 0.0005; 0.8326 0.2517 0.0020; 0.6646 0.1699 0.2504; 0.8291 0.4255 0.2521; 0.6582 0.0032 0.5014; 0.8336 0.2526 0.5014; 0.6630 0.1743 0.7513; 0.8263 0.4182 0.7504; 0.6595 0.5017 0.9988; 0.8280 0.7473 0.0070; 0.8276 0.9115 0.2524; 0.6554 0.5031 0.4983; 0.8287 0.7481 0.4946; 0.6608 0.6607 0.7497; 0.8295 0.9144 0.7504", "B": "0.3353 0.9991 0.4990; 0.4987 0.4175 0.7362; 0.3391 0.4951 0.4975; 0.6645 0.6666 0.2485", "N": "0.9991 0.9948 0.1899; 0.1699 0.2483 0.1901; 0.0022 0.1695 0.4364; 0.1937 0.4241 0.4480; 0.9991 0.9973 0.6873; 0.1655 0.2483 0.6854; 0.9996 0.1661 0.9395; 0.1664 0.4159 0.9313; 0.0038 0.4989 0.1892; 0.1705 0.7502 0.1906; 0.0039 0.6711 0.4365; 0.1926 0.9246 0.4474; 0.9998 0.4999 0.6879; 0.1704 0.7460 0.6877; 0.9986 0.6685 0.9405; 0.1685 0.9172 0.9317; 0.3373 0.9974 0.1842; 0.4996 0.2576 0.1835; 0.3366 0.1426 0.4454; 0.4755 0.4244 0.4413; 0.3359 0.0035 0.6602; 0.4995 0.2742 0.6926; 0.3339 0.1656 0.9314; 0.4989 0.4192 0.9054; 0.3337 0.4992 0.1772; 0.5205 0.7391 0.1985; 0.3344 0.6387 0.4462; 0.4763 0.9242 0.4454; 0.3552 0.4878 0.6710; 0.5012 0.7493 0.6796; 0.3356 0.6671 0.9331; 0.4989 0.9145 0.9326; 0.6639 0.0010 0.1884; 0.8317 0.2557 0.1884; 0.6621 0.1728 0.4376; 0.8325 0.4224 0.4396; 0.6641 0.0053 0.6874; 0.8340 0.2509 0.6872; 0.6658 0.1679 0.9373; 0.8303 0.4193 0.9383; 0.6632 0.5234 0.1936; 0.8089 0.7375 0.1965; 0.6634 0.6678 0.4108; 0.8315 0.9198 0.4387; 0.6427 0.4890 0.6886; 0.8279 0.7452 0.6826; 0.6649 0.6671 0.9339; 0.8317 0.9143 0.9386"}}, "run_times": ["one phase's search with PET-MAD, and its r²SCAN+rVV10 relaxations in our DFT code (96 atoms): 140 s on 4 vCPUs (AMD EPYC).", "one phase's search with PET-MAD, and its r²SCAN+rVV10 relaxations in our DFT code (96 atoms): 143 s on 8 vCPUs (Intel Xeon).", "one phase's r²SCAN+rVV10 relaxations in our DFT code as a clamped film, with starts and steps from PET-MAD (96 atoms): 109 s on 8 vCPUs (AMD EPYC).", "r²SCAN+rVV10 relaxations and responses to fields and strains, for 1 phase, in our DFT code (96 atoms): 113 s on one H200.", "the phases relaxed again in r²SCAN, in our DFT code, with steps from PET-MAD (96 atoms): 84 s on 8 vCPUs (AMD EPYC).", "r²SCAN relaxations and responses to fields and strains, for 1 phase, in our DFT code (96 atoms): 66 s on one H200.", "the phases relaxed again in PBEsol, in our DFT code, with steps from PET-MAD (96 atoms): 75 s on 8 vCPUs (AMD EPYC).", "PBEsol relaxations and responses to fields and strains, for 1 phase, in our DFT code (96 atoms): 66 s on one H200.", "the phases relaxed again in LDA, in our DFT code, with steps from PET-MAD (96 atoms): 97 s on 8 vCPUs (AMD EPYC).", "LDA relaxations and responses to fields and strains, for 1 phase, in our DFT code (96 atoms): 44 s on one H200.", "HSE06 single points in our DFT code, with a search for lower electronic states (96 atoms): 12 s on one H200."]}